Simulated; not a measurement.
{"material": "amorphous SiO₂/largely crystalline HfO₂ with an oxide layer of 75% Tb and 25% Y", "family": "dipole layers between amorphous silica and largely crystalline hafnia", "design": {"dopant": "Tb", "codopant": "Y", "share": 25}, "added_cations_1e14_per_cm2": {"Tb": 5.44, "Y": 1.81}, "method": "Learned potentials made this structure. NEP89 quenched the two films, and PET-MAD relaxed them, and then, with every mass set to 25 u, melted the middle of the stack at 5000 K, held it at 3200 K for 4.5 ps, cooled it to 1400 K in 9 ps and then to 100 K, and relaxed it. r²SCAN in our DFT code at 500 eV (PAW, Γ point, dipole correction) then relaxed it for up to 12 steps, towards 0.12 eV/Å. Atoms tagged 0 stayed where the potentials put them, and those tagged 2 moved as one body. The undoped stacks' and crystalline oxides' values were calculated beforehand in our DFT code, with the same PAW files. A threshold shift is the vacuum step of a blank, which is the same stack with a layer of HfO₂, less this stack's. The learned potential is poor for open 4f shells, so it melted Y in place of Tb, and only the DFT relaxation tells the two apart. There Tb is trivalent, with its 4f electrons held in the core, so their levels are left out of the gap.", "check_against_measurements": "This method missed its check: for six elements, differences between mean shifts were 0.32 V off, where 0.25 was allowed and predicting no change gives 0.44. That supports a large change's direction, and not its size. The other quantities are unchecked. No measured shift was compared for Tb. Measured with Y alone, in other stacks: −0.14 V for 0.1 nm of its oxide, and −0.22 V for 0.7 nm (Zheng et al., IEEE Transactions on Electron Devices, 2022).", "limits": "There is no silicon channel, gate metal or fixed charge, and the layer was put at the interface by hand. The potentials have no explicit long-range electrostatics. PET-MAD's energies favour large dipoles more than r²SCAN's do, so it probably exaggerates differences between layers. The slab's free faces can set its gap. The melt's height is fixed by an assumed volume for each oxide, which the added thickness mostly repeats.", "note": "This is one small glass. Its step scatters from glass to glass by 0.6 to 1.2 V, depending on the layer, so only the mean of many is a prediction. A state's shares are as our DFT code divides it among the atoms, and another division would give other shares.", "caution": "Some of these results are doubtful; see the notes after them.", "zero_of_the_shifts": "The blank only adds HfO₂ to HfO₂, which should shift nothing, yet its vacuum step lies 0.26 ± 0.05 V from that of the stack with no layer, for an unknown cause. So the zero of these shifts is unsure by about that much, and those from the blank were mostly more negative than the measured ones.", "threshold_shift_of_all_cells_V": {"mean": -0.45, "standard_error": 0.07, "cells": 126, "mean_from_the_stack_with_no_layer": -0.193}, "r2SCAN": {"vacuum_step_hafnia_less_silica_eV": -1.798, "slab_gap_eV": 3.908, "highest_filled_state_shares": {"O": 0.95, "Si": 0.02, "Hf": 0.01, "Tb": 0.01, "Y": 0.0}, "lowest_empty_state_shares": {"O": 0.4, "Si": 0.0, "Hf": 0.6, "Tb": 0.0, "Y": 0.0}, "threshold_shift_V": 0.19, "largest_force_left_eV_per_angstrom": 0.056, "dopants": {"Tb": {"effective_coordination_number": 5.06, "oxygen_bond_angstrom": 2.27, "share_of_its_oxygens_on_Si": 0.71, "share_of_its_oxygens_on_Hf": 0.36}, "Y": {"effective_coordination_number": 5.4, "oxygen_bond_angstrom": 2.263, "share_of_its_oxygens_on_Si": 0.5, "share_of_its_oxygens_on_Hf": 0.5}}, "Si_O_Si_bridges": 37, "oxygens_on_one_Si": 22, "O_O_bonds": 0}, "structure_from_the_learned_potentials": {"cell_angstrom": [10.5, 10.5, 29.0], "elements": "O O O Si O Si O Si O O O Si Si O Si O Si O O Si O O O Si Si O O O Si Si O Si O Si O Si O Si O Si O O Si O Si O O O O Si O O O O O O O O O O Si O Si O Si O O O O O Si O Hf Hf O Hf O O O O O O Hf O Hf Hf O Hf O Hf O O O O O Hf Hf Hf O O Hf O Hf O O O O Hf Hf O O O Hf O O O Hf O O Hf O O O Hf O O O O O O Hf O Hf O O O Hf O O Hf O O Hf O O Tb O Y Y Tb O O O O Tb Tb O Tb O O O O O Tb", "tags": "11101001101000111110100100000011100101010110010010110101001111001000111022211212212212111122111211121212112121212212112221222121211121221212122111111111111111111111", "positions_angstrom": [[2.713, 5.811, 9.906], [4.723, 0.242, 9.746], [2.321, 9.737, 9.831], [3.048, 6.274, 8.368], [5.745, 5.575, 9.728], [3.704, 4.766, 5.902], [3.866, 1.414, 7.413], [3.648, 10.009, 10.711], [7.785, 0.444, 16.169], [5.513, 8.206, 5.288], [6.85, 5.67, 12.086], [8.765, 9.824, 6.221], [5.03, 0.634, 8.23], [2.208, 0.648, 5.464], [3.041, 0.214, 13.453], [4.307, 8.716, 11.41], [5.68, 7.072, 8.965], [6.252, 0.086, 13.149], [8.474, 1.577, 9.713], [8.962, 6.721, 6.412], [4.851, 5.698, 14.046], [8.94, 5.704, 7.691], [10.147, 10.12, 5.376], [6.405, 6.067, 13.631], [7.987, 1.631, 8.207], [7.657, 6.452, 5.441], [0.04, 3.918, 8.849], [5.44, 9.821, 7.338], [5.764, 9.775, 5.731], [8.961, 4.293, 8.488], [1.515, 10.097, 13.476], [9.426, 0.663, 10.63], [1.223, 1.543, 8.911], [3.611, 1.467, 5.813], [2.461, 5.691, 5.3], [10.27, 4.066, 18.024], [8.666, 0.412, 7.41], [1.265, 4.942, 13.834], [1.766, 6.825, 7.546], [1.128, 10.408, 8.975], [6.324, 6.992, 7.485], [8.138, 4.554, 9.864], [2.669, 4.807, 11.192], [6.371, 1.542, 8.28], [6.106, 6.777, 5.88], [8.156, 8.492, 15.544], [8.414, 3.063, 7.558], [5.112, 5.533, 5.477], [3.389, 0.582, 11.899], [1.471, 6.856, 5.937], [6.515, 8.114, 9.831], [10.256, 10.055, 9.797], [4.819, 0.511, 5.136], [4.046, 8.071, 19.56], [8.879, 8.308, 6.817], [6.53, 3.193, 11.308], [3.632, 4.993, 7.523], [3.628, 3.132, 5.49], [3.889, 9.526, 14.172], [1.845, 3.522, 10.671], [8.942, 9.769, 16.226], [2.333, 6.304, 17.795], [1.202, 9.896, 5.883], [1.726, 8.403, 5.403], [6.742, 4.714, 10.742], [1.096, 9.805, 7.487], [4.09, 7.516, 8.566], [7.354, 10.024, 5.404], [1.086, 3.124, 18.147], [10.465, 1.871, 11.12], [0.719, 2.776, 9.856], [10.402, 6.494, 5.67], [4.059, 9.449, 23.43], [9.316, 9.444, 23.442], [5.206, 0.696, 23.864], [5.536, 0.836, 18.291], [2.007, 4.311, 20.216], [0.28, 2.444, 22.046], [5.009, 7.53, 16.634], [5.532, 5.948, 22.045], [5.202, 4.199, 23.859], [3.812, 0.505, 19.169], [4.055, 5.946, 23.429], [8.062, 2.444, 21.859], [7.102, 1.825, 12.692], [1.397, 0.696, 22.328], [6.933, 4.21, 20.193], [2.634, 9.544, 19.696], [4.736, 5.724, 19.145], [2.885, 6.123, 19.717], [0.283, 9.446, 22.047], [8.057, 5.948, 21.858], [1.546, 0.755, 20.233], [4.352, 2.865, 18.876], [0.01, 5.764, 14.316], [1.392, 7.695, 22.324], [5.729, 4.207, 18.327], [2.471, 2.449, 19.542], [9.367, 3.884, 19.416], [2.766, 0.701, 23.803], [0.343, 7.773, 18.252], [10.459, 7.691, 23.857], [5.688, 7.557, 18.532], [5.202, 7.697, 23.861], [6.937, 7.577, 20.214], [6.728, 0.75, 20.195], [8.02, 0.697, 23.821], [8.358, 5.903, 19.727], [4.057, 2.446, 23.432], [8.703, 2.124, 13.825], [2.805, 5.943, 21.84], [1.733, 9.242, 17.931], [1.393, 4.194, 22.325], [2.811, 9.457, 21.842], [5.031, 0.465, 16.51], [5.537, 9.449, 22.05], [8.129, 2.279, 19.812], [6.124, 2.668, 14.2], [2.762, 4.198, 23.798], [9.314, 2.442, 23.442], [0.277, 5.943, 22.042], [7.175, 5.953, 18.109], [8.017, 7.697, 23.815], [6.647, 4.197, 22.341], [10.459, 4.193, 23.86], [6.953, 2.481, 18.031], [2.81, 2.444, 21.841], [2.496, 4.754, 14.95], [2.763, 7.698, 23.793], [9.234, 0.702, 19.661], [8.199, 9.485, 19.636], [2.698, 7.361, 14.981], [9.311, 5.942, 23.441], [9.368, 7.713, 19.734], [8.016, 4.196, 23.815], [8.066, 9.454, 21.859], [3.593, 6.046, 16.197], [10.463, 0.693, 23.862], [1.536, 7.662, 20.134], [6.652, 0.698, 22.344], [2.916, 1.594, 14.262], [5.536, 2.446, 22.051], [6.647, 7.697, 22.342], [0.226, 7.717, 16.3], [9.282, 9.276, 17.804], [0.302, 1.494, 13.696], [7.43, 5.497, 14.702], [1.668, 9.171, 15.628], [7.723, 2.618, 15.737], [3.697, 7.406, 13.119], [0.99, 3.435, 13.388], [6.16, 7.718, 13.482], [10.266, 10.428, 15.51], [6.527, 9.445, 18.368], [6.01, 9.511, 15.238], [9.124, 6.272, 15.786], [1.961, 5.72, 12.443], [4.08, 3.47, 13.954], [10.127, 5.762, 18.157], [8.482, 0.092, 11.783], [9.376, 3.826, 16.68], [4.904, 4.468, 16.549], [3.98, 4.268, 11.902], [6.678, 8.968, 11.738]]}, "structure_after_r2SCAN": {"cell_angstrom": [10.5, 10.5, 29.0], "elements": "O O O Si O Si O Si O O O Si Si O Si O Si O O Si O O O Si Si O O O Si Si O Si O Si O Si O Si O Si O O Si O Si O O O O Si O O O O O O O O O O Si O Si O Si O O O O O Si O Hf Hf O Hf O O O O O O Hf O Hf Hf O Hf O Hf O O O O O Hf Hf Hf O O Hf O Hf O O O O Hf Hf O O O Hf O O O Hf O O Hf O O O Hf O O O O O O Hf O Hf O O O Hf O O Hf O O Hf O O Tb O Y Y Tb O O O O Tb Tb O Tb O O O O O Tb", "tags": "11101001101000111110100100000011100101010110010010110101001111001000111022211212212212111122111211121212112121212212112221222121211121221212122111111111111111111111", "positions_angstrom": [[2.695, 5.838, 9.898], [4.768, 0.314, 9.758], [2.339, 9.789, 9.774], [3.048, 6.274, 8.368], [5.708, 5.649, 9.671], [3.704, 4.766, 5.902], [3.866, 1.414, 7.413], [3.615, 10.174, 10.674], [7.511, 1.075, 15.929], [5.513, 8.206, 5.288], [6.746, 5.657, 12.056], [8.765, 9.824, 6.221], [5.03, 0.634, 8.23], [2.208, 0.648, 5.464], [2.771, 0.538, 13.248], [4.27, 8.915, 11.404], [5.672, 7.14, 8.945], [6.051, 0.349, 12.993], [8.437, 1.565, 9.726], [8.962, 6.721, 6.412], [4.63, 6.044, 13.916], [8.94, 5.704, 7.691], [10.147, 10.12, 5.376], [6.212, 6.238, 13.505], [7.987, 1.631, 8.207], [7.657, 6.452, 5.441], [0.04, 3.918, 8.849], [5.44, 9.821, 7.338], [5.764, 9.775, 5.731], [8.961, 4.293, 8.488], [1.268, 10.381, 13.192], [9.416, 0.693, 10.649], [1.242, 1.578, 8.901], [3.611, 1.467, 5.813], [2.461, 5.691, 5.3], [9.996, 4.767, 17.825], [8.666, 0.412, 7.41], [0.955, 5.364, 13.715], [1.766, 6.825, 7.546], [1.118, 10.446, 8.956], [6.324, 6.992, 7.485], [8.13, 4.597, 9.858], [2.557, 4.905, 11.221], [6.371, 1.542, 8.28], [6.106, 6.777, 5.88], [7.86, 9.08, 15.355], [8.414, 3.063, 7.558], [5.112, 5.533, 5.477], [3.262, 0.842, 11.735], [1.471, 6.856, 5.937], [6.479, 8.192, 9.813], [10.262, 10.107, 9.804], [4.819, 0.511, 5.136], [3.699, 8.752, 19.3], [8.879, 8.308, 6.817], [6.314, 3.268, 11.049], [3.632, 4.993, 7.523], [3.628, 3.132, 5.49], [3.629, 9.911, 14.048], [1.8, 3.577, 10.707], [8.635, 10.39, 15.978], [1.909, 6.979, 17.574], [1.202, 9.896, 5.883], [1.726, 8.403, 5.403], [6.687, 4.788, 10.652], [1.096, 9.805, 7.487], [4.09, 7.516, 8.566], [7.354, 10.024, 5.404], [0.826, 3.841, 17.897], [10.437, 1.944, 11.075], [0.734, 2.809, 9.84], [10.402, 6.494, 5.67], [3.705, 10.187, 23.138], [8.962, 10.182, 23.15], [4.852, 1.434, 23.572], [5.219, 1.559, 17.963], [1.684, 5.031, 19.949], [-0.074, 3.182, 21.754], [4.647, 8.132, 16.375], [5.177, 6.686, 21.753], [4.848, 4.937, 23.567], [3.464, 1.194, 18.783], [3.701, 6.684, 23.138], [7.708, 3.182, 21.567], [6.833, 2.108, 12.571], [1.043, 1.434, 22.036], [6.595, 4.932, 19.906], [2.303, 10.266, 19.394], [4.331, 6.396, 18.716], [2.546, 6.854, 19.456], [-0.071, 10.184, 21.755], [7.703, 6.686, 21.567], [1.234, 1.482, 19.945], [4.107, 3.541, 18.692], [-0.256, 6.328, 14.069], [1.038, 8.433, 22.032], [5.445, 4.877, 18.04], [2.193, 3.16, 19.292], [9.075, 4.545, 19.197], [2.412, 1.439, 23.511], [-0.014, 8.469, 18.024], [10.105, 8.428, 23.565], [5.335, 8.236, 18.256], [4.848, 8.434, 23.569], [6.571, 8.301, 19.926], [6.379, 1.455, 19.893], [7.666, 1.434, 23.529], [8.032, 6.603, 19.454], [3.702, 3.184, 23.14], [8.452, 2.557, 13.584], [2.451, 6.68, 21.549], [1.409, 9.896, 17.655], [1.039, 4.932, 22.033], [2.457, 10.195, 21.55], [4.739, 1.244, 16.17], [5.183, 10.187, 21.759], [7.8, 2.969, 19.522], [5.884, 3.05, 13.997], [2.408, 4.935, 23.506], [8.96, 3.18, 23.15], [-0.077, 6.681, 21.75], [6.839, 6.648, 17.84], [7.663, 8.435, 23.524], [6.293, 4.935, 22.049], [10.105, 4.931, 23.568], [6.675, 3.18, 17.729], [2.455, 3.182, 21.549], [2.145, 5.227, 14.883], [2.409, 8.436, 23.501], [8.886, 1.39, 19.394], [7.833, 10.184, 19.343], [2.368, 7.784, 14.78], [8.957, 6.68, 23.149], [9.002, 8.422, 19.511], [7.662, 4.933, 23.523], [7.712, 10.192, 21.568], [3.219, 6.581, 16.071], [10.109, 1.431, 23.57], [1.185, 8.394, 19.871], [6.297, 1.435, 22.053], [2.519, 1.909, 14.059], [5.182, 3.184, 21.76], [6.292, 8.435, 22.05], [-0.104, 8.299, 16.09], [8.961, 9.948, 17.57], [0.045, 1.838, 13.472], [7.158, 5.634, 14.668], [1.384, 9.647, 15.36], [7.55, 3.318, 15.419], [3.451, 7.628, 12.952], [0.582, 3.864, 13.373], [6.183, 7.879, 13.342], [10.001, 10.95, 15.272], [6.154, 10.131, 18.034], [5.706, 10.053, 15.091], [8.83, 6.841, 15.544], [1.77, 5.956, 12.312], [3.804, 3.768, 14.174], [9.784, 6.452, 18.0], [8.524, 0.164, 11.85], [9.144, 4.545, 16.467], [4.507, 4.936, 16.301], [3.79, 4.395, 12.067], [6.667, 9.172, 11.678]]}, "notes_on_the_results": {"known_limit": "Where our DFT code holds a lanthanide's 4f shell in the core, it uses pslibrary's PAW files with an added f projector. That projector was set by agreement with VASP, so a repeat in VASP isn't wholly independent. "}, "run_times": ["melt and quench of 2 cells with the learned potential PET-MAD, 64 runs (164 atoms): 2,499 to 4,549 s each on 4 vCPUs (AMD EPYC, Intel Xeon).", "r²SCAN relaxation in our DFT code, 127 runs (164 atoms): 147 to 1,082 s each on 16 vCPUs (AMD EPYC, Intel Xeon).", "HSE06 single point in our DFT code, 4 runs (164 atoms): 562 to 1,181 s each on 16 vCPUs (AMD EPYC, Intel Xeon)."]}